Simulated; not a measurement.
{"formula": "V2O5", "space_group": "Pmmn", "property": "point defect", "of": {"defect": "Co on V's site"}, "method": {"name": "r²SCAN+rVV10 supercell at one k-point, searched from several starting structures in PBEsol, corrected for its size, and set against HSE06's band edges", "program": "VASP 6.6.1, with our DFT code for the band edges and the permittivity, and pydefect 0.10.1 for the correction", "known_error": "Twenty-nine levels of Ti to Cu, nearly all in tetrahedral semiconductors, were 0.2 eV from measured ones on average, but both in gaps of over 3.5 eV were 0.8 too high; formation energies were 0.5 eV off for Schottky and Frenkel pairs, nearly all in halides, and a like calculation of neutral oxygen vacancies was 0.8 eV off."}, "notes": ["Charges from +4 to −4 were calculated, in a supercell of 112 atoms whose images lie 11.0 Å apart. There, at one mean-value k-point, away from Γ, VASP relaxed 44 defect structures with PBEsol, and then, with r²SCAN+rVV10, the best at each charge that the defect held. A relaxation stops, often at its first step in the second functional, once it is predicted to gain under 4 meV more in the first or 8 meV in the second, and that gain is counted. One that runs out of steps may have up to 50 meV left. The size correction (after Kumagai and Oba) uses a static permittivity of 5 to 27 by axis.", "Where Co has a partly filled d or f shell, its levels are less sure, since r²SCAN misplaces such a shell.", "The remaining notes are on the crystal's structure and ground state.", "A real form can lie above another if it is made at high pressure or temperature. DFT can also misrank two forms, as r²SCAN puts rutile above anatase, and hcp Co above bcc.", "In our tests on thirteen oxides of pentavalent V, the gap in r²SCAN was from 13% narrower than the measured one to 30% wider, and more often wider."], "caution": "Some of these results are doubtful; see the notes after them.", "structure": {"origin_choice": 2, "cell": {"a": 3.535, "b": 11.564, "c": 4.222}, "sites": [["V", "4e", 0.25, 0.1018, 0.1118], ["O", "2a", 0.25, 0.25, 1.0064], ["O", "4e", 0.25, 0.1032, 0.4852], ["O", "4e", 0.25, 0.5687, 0.9962]], "relaxed_in": "r²SCAN+rVV10", "starting_structure": "a measured one from the Crystallography Open Database"}, "values": {"host_band_gap_eV": 3.26, "stable_charges": [4, 3, 2, 0, -1], "further_charges_may_be_stable": true, "transition_levels": [{"charges": "+4/+3", "above_valence_band_eV": 0.65, "below_conduction_band_eV": 2.61}, {"charges": "+3/+2", "above_valence_band_eV": 1.33, "below_conduction_band_eV": 1.93}, {"charges": "+2/0", "above_valence_band_eV": 1.66, "below_conduction_band_eV": 1.6}, {"charges": "0/-1", "above_valence_band_eV": 2.08, "below_conduction_band_eV": 1.18}], "formation_energy_with_fermi_level_at_valence_band_top_eV": {"+4": -2.52, "+3": -1.86, "+2": -0.53, "+1": 1.34, "0": 2.79, "-1": 4.87, "-2": 8.62}, "formation_energy_with_fermi_level_in_mid_gap_eV": 2.73, "growth_for_these_energies": {"favours_the_defect": "most", "chemical_potentials_from_elements_at_0_K_eV": {"Co": -2.0, "V": -5.98}, "in_equilibrium_with": ["solid V₃O₇ from the Materials Project", "solid CoV₂O₆ from the Materials Project"]}, "unpaired_electrons": {"+4": 2, "+3": 1, "+2": 4, "0": 2, "-1": 5}}, "ground_state": {"method": "r²SCAN+rVV10", "program": "our DFT code", "energy_above_hull_meV_per_atom": 13, "magnetic_order": "none"}, "notes_on_the_results": {"notes": ["Aligned by the mean electrostatic potential, HSE06's valence-band top lies 0.66 eV below r²SCAN+rVV10's, and its conduction-band bottom 0.59 eV above r²SCAN+rVV10's, whose gap is 2.01 eV with the supercell's settings. Unless it is said below, a deep level stays put while those edges move, so its depth changes by that edge's shift.", "The level (+2/0) takes more than one electron at once (negative U), and there the charge +1 lies 0.21 eV higher.", "At a charge of −1, with five unpaired electrons and 64% of the atoms' spin on one Co, it has 4 O at 1.69 to 1.91 Å, where V had 4 O at 1.58 to 1.87 Å. At a charge of 0, with two unpaired electrons and 94% of the atoms' spin on one Co and one O, it has 5 O at 1.61 to 1.86 Å, where V had 5 O at 1.58 to 2.03 Å, and lies 0.3 Å off the site. At a charge of +2, with four unpaired electrons and 89% of the atoms' spin on one Co and two O, it has 5 O at 1.78 to 2.09 Å, where V had 5 O at 1.58 to 2.03 Å (of which 1 O is now 2.38 Å away), and lies 0.6 Å off the site, and one V atom has moved 1.0 Å away from the defect's site. At a charge of +3, with one unpaired electron and 62% of the atoms' spin on one Co and one O, it has 6 O at 1.75 to 2.12 Å, where V had 5 O at 1.58 to 2.03 Å, and lies 0.7 Å off the site, and one O atom has moved 1.3 Å towards the defect's site. At a charge of +4, with two unpaired electrons and 41% of the atoms' spin on one Co, it has 5 O at 1.69 to 2.00 Å, where V had 5 O at 1.58 to 2.03 Å (of which 1 O is now 2.19 Å away), and lies 0.7 Å off the site, and one O atom has moved 1.4 Å towards the defect's site.", "At a charge of +1 the defect can capture an electron from the conduction-band bottom, which frees 1.82 eV. Its luminescence isn't settled, since with the atoms held the charge of 0 didn't stay on the defect, so these numbers are only for information. The atoms then move, by 10.0 amu^½ Å in mass-weighted distance, and give 1.29 eV to phonons, so the emission peaks at 0.53 eV. Of that relaxation, 0.10 eV is the correction for the cell's size, mostly for the ions' polarisation beyond it. The motion and its forces are only those within the cell. By the forces that set off that motion, the phonons' mean energy is 23 meV, and so the Huang–Rhys factor is 56. That makes the band 0.40 eV wide at half its height in the cold, and 0.63 eV at 300 K. The two states' parabolas cross 0.05 eV up, which is the classical barrier to capture without light. Any error in HSE06's gap passes into these energies. This capture is at the level (+1/0), 1.45 eV above the valence-band top and 1.82 eV below the conduction-band bottom. That isn't among the levels above, since the state at a charge of +1 misses being stable by 0.21 eV where it comes nearest. In that state, with one unpaired electron and 81% of the atoms' spin on two O, it has 6 O at 1.85 to 2.03 Å, where V had 5 O at 1.58 to 2.03 Å, and lies 0.6 Å off the site, and one O atom has moved 1.1 Å towards the defect's site.", "These numbers aren't settled, and are only for information. With the Fermi level at the valence-band top, the formation energy came out at 17.19 eV at a charge of −4.", "O₂ is taken as no richer than at 1000 K and 1 bar, and all else is at 0 K. With the Fermi level less than 0.63 eV above the valence-band top its energy is below zero, so it would form until it had pushed the Fermi level back.", "The level (+4/+3) lies inside r²SCAN's own valence band, and would leave the gap if it moved with that edge to HSE06's. No charge more positive than +4 was calculated, though it may reach one, so a level may be missing, and the formation energy too high. Only the nearest neighbours are listed, so longer bonds may be left out. In such a compound of V, HSE06's gap may be too wide as well as too narrow, and the levels' depths err with it. The edges' error also passes into the formation energies of charged states, and of those with a shallow or localised carrier.", "The remaining notes are on the crystal's structure and ground state.", "The crystal lies 13 meV per atom above another structure of this formula, one from our own calculations in space group P4/n."]}, "run_times": {"this_property": ["Our DFT code, r²SCAN single point, 2 runs (14 atoms): 7 s (48 k-points) and 10 s (224 k-points) on 4 vCPUs.", "Our DFT code, r²SCAN single point with band energies (14 atoms, 48 k-points, bands at 97 k-points): 6 s on 16 vCPUs (AMD EPYC).", "Our DFT code, r²SCAN single point with band energies, 3 runs (14 atoms): from 6 s (48 k-points, bands at 8 k-points) to 9 s (48 k-points, bands at 31 k-points) on 4 vCPUs (Intel Xeon), summing to 23 s.", "Our DFT code, HSE06 single point with band energies (14 atoms, 64 k-points, bands at 3 k-points): 33 s on 16 vCPUs (AMD EPYC).", "Our DFT code, r²SCAN DFPT Γ-point phonons, permittivity and Born charges with their ground state (14 atoms, 100 k-points, further k-points of its own for the field's response): 23 s on 16 vCPUs (AMD EPYC).", "pydefect, finite-size charge corrections, 53 runs: 2 to 5 s each on 4 vCPUs, summing to 2.9 min.", "Its runs, timed or not, include those on the perfect crystal, and any on an element, but not those behind its hull of competing phases."]}}